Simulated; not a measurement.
{"formula": "CoGa2GeO6", "space_group": "C2/c", "property": "altermagnetism and spin splitting", "method": {"name": "r²SCAN+U (U = 2.3 eV on Co)", "program": "dft", "known_error": "Its classing of a given order agreed with a second analysis for all 137 antiferromagnets in our tests, so it is as sure as the calculated order and structure."}, "notes": ["The remaining notes are on the crystal's structure and ground state.", "In our tests on oxides, the gap in r²SCAN with a U missed measured ones by 0.5 eV on average, and was about as often too wide as too narrow.", "r²SCAN+U can choose the wrong magnetic order, or give one to a crystal that really has none."], "values": {"is_altermagnet": false, "largest_spin_moment_within_a_sphere_μB": 2.59}, "structure": {"cell": {"a": 9.339, "b": 8.837, "c": 5.157, "beta": 97.81}, "sites": [["Co", "4e", 0, 0.0871, 0.25], ["Ga", "8f", 0.1865, 0.4028, 0.2951], ["Ge", "4e", 0, 0.7348, 0.25], ["O", "8f", 0.1044, 0.2555, 0.0805], ["O", "8f", 0.1147, 0.1035, 0.6321], ["O", "8f", 0.129, 0.4136, 0.63]], "relaxed_in": "r²SCAN+U (U = 2.3 eV on Co)", "starting_structure": "a calculated one from the Alexandria database"}, "ground_state": {"method": "r²SCAN+U", "program": "dft", "energy_above_hull_meV_per_atom": 35, "magnetic_order": "antiferromagnetic"}, "notes_on_the_results": {"notes": ["In the calculated order, spins are parallel out to 5.16 Å, and opposed in all of the Co–Co pairs at 5.79 Å and in all at 6.33 Å. The real crystal's pattern can be another.", "It isn't an altermagnet, since a translation takes one spin's atoms to the other's, which makes the two spins' bands the same at every k-point. None of the orders that were searched is one."]}}